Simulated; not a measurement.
{"formula": "La3YSe4", "space_group": "Cmmm", "property": "Bader charges", "method": {"name": "r²SCAN+rVV10, with Bader's analysis of the density", "program": "our DFT code", "known_error": "In our tests on over 100 crystals, our DFT code's and VASP's mean charges of an element differed by 0.01 e in the median, and by about 0.3 e at most, in perchlorates, where our DFT code's match a calculation with all the electrons."}, "notes": ["Sites are numbered by element in the order of the structure's list, and are given only where an element's atoms differ by 0.05 e or more.", "A Bader charge is not an oxidation state: in a salt it's usually smaller, and in an alloy it also counts how the atoms share the space.", "Our own script averages the atoms' charges, and gives any maximum of the density on a bond between two like atoms of a non-metal or metalloid to those atoms.", "Electrons between the atoms, as in an electride, count as an atom's unless the density has a maximum there."], "structure": {"cell": {"a": 8.504, "b": 12.006, "c": 4.227}, "sites": [["La", "2a", 0, 0, 0], ["La", "4f", 0.25, 0.25, 0.5], ["Y", "2b", 0.5, 0, 0], ["Se", "4h", 0.2639, 0, 0.5], ["Se", "4i", 0, 0.2573, 0]], "relaxed_in": "r²SCAN+rVV10", "starting_structure": "a calculated one from the Alexandria database"}, "values": {"mean_charges_e": {"La": 1.5, "Y": 1.75, "Se": -1.57}, "charges_of_unlike_sites_e": {"La1": 1.46, "La2": 1.53}, "mean_basin_volumes_Å3": {"La": 23.4, "Y": 16.5, "Se": 32.3}}, "ground_state": {"method": "r²SCAN+rVV10", "program": "our DFT code", "energy_above_hull_meV_per_atom": 11, "magnetic_order": "none"}, "run_times": {"this_property": ["Our DFT code, r²SCAN+rVV10 single point with Bader charges (8 atoms, 384 k-points): 46 s on 4 vCPUs (AMD EPYC)."]}}